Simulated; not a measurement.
{"reaction": "Y(NEt2)3 → Y(NHEt)(NEt2)2 + C2H4", "what": "Loss of an alkene from NEt2 in tris(diethylamido)yttrium, in the gas", "ligands": {"NEt2": "diethylamido", "NHEt": "ethylamido"}, "about": "Each species is calculated as one uncharged molecule in vacuum, in its lowest form found, whatever its form in a real solid, liquid or vapour. Molecules are chosen to fill series, and some have never been made.", "series": ["Loss of an alkene from NEt2 in M(NEt2)3, in the gas", "Loss of an alkene from X in YX3, in the gas"], "method": {"program": "The DFT code, in Gaussian basis sets, with all electrons and scalar relativity (X2C).", "structures": "Shapes, conformers and spins were searched with the learned potential OrbMol-v2. The lowest few of each spin were then relaxed in PBE0-D3(BJ), which also gave the harmonic vibrations. That used x2c-TZVPPall on C and H, and the energies' basis on other atoms.", "energies": "Single points on those structures, each with a search for lower electronic states, in x2c-TZVPPall (quadruple zeta from K on) with added diffuse functions, and with no counterpoise correction. Open shells are unrestricted, and so is a singlet where that lowers it. Each species has the spin that is lowest in ωB97M-V, which is the main method. ωB97M(2) is a double hybrid.", "CCSD(T)": "On restricted Hartree–Fock orbitals, in x2c-TZVPPall, plus MP2's change on going to x2c-QZVPPall with added diffuse functions. Hf to Hg instead have cc-pwCVTZ-PP and cc-pwCVQZ-PP, with core potentials. The valence is correlated, with any shells just under it, and the rest is frozen. It isn't extrapolated to a complete basis.", "thermal_terms": "An ideal gas at 1 bar, of rigid rotors with PBE0-D3(BJ)'s unscaled harmonic vibrations. The entropy of modes under about 100 cm⁻¹ is damped by Grimme's formula. Only one conformer counts, so entropies and free energies of floppy molecules are rough. All the methods share these terms, and the spin–orbit shift.", "charges_and_bond_orders": "Intrinsic charges and spin populations come from the DFT code's own form of intrinsic atomic orbitals, and bond orders are Wiberg–Mayer indices in similar orbitals.", "spin_orbit_coupling": "Its shift is that of self-consistent two-component PBE0, in a triple-zeta basis with spin–orbit core potentials on heavy atoms. A light degenerate radical has its first-order lowering instead, and a free F, Cl or Br atom has its hydride's shift plus that lowering (an atom's from the DFT code's built-in PBE atom)."}, "check_against_measurements": "This kind of step is unchecked, as the check had no such case. On 16 measured enthalpies of reductive elimination (of H2, CH4, SiH4 or a halogen, mostly from groups 13 and 14), ωB97M-V is off by a mean of 11 kJ/mol (3.7%), and passes the marks that were set beforehand.", "check_of_the_search": "Of 139 random reactions that were searched again, with 2.5 times the effort and other random starts, 0 of 263 species and 2 of 32 saddles came out over 4 kJ/mol lower. The largest fall in a barrier was 41 kJ/mol (13%). The reaction enthalpies moved by a mean of 0.1 kJ/mol (0.04%). That leaves out 1 whose repeat hadn't ended.", "products_less_reactants": {"enthalpy_at_298_K_kJ_per_mol": {"ωB97M-V": 86.2, "PBE0-D3(BJ)": 100.7, "r²SCAN-D4": 92.2, "ωB97M(2)": 87.5, "CCSD(T)": 82.6}, "agreement": "The 5 values agree on its sign. They span 18 kJ/mol, or 21% of ωB97M-V's.", "its_parts_kJ_per_mol": {"ωB97M-V electronic energy": 94.6, "spin–orbit shift": 0.0, "PBE0-D3(BJ) zero-point energy": -12.8, "heating to 298 K": 4.4}, "PBE0-D3(BJ)_entropy_at_298_K_J_per_mol_K": 199, "ωB97M-V_Gibbs_energy_at_1_bar_kJ_per_mol": {"298 K": 27, "500 K": -14, "700 K": -54}, "D3(BJ)_dispersion's_part_of_PBE0's_value_kJ_per_mol": 23.2}, "barrier": {"path": "One step, in the reactant's spin, in which a hydrogen moves from the alkyl group's second carbon to the ligand's donor atom, whose bond to that group breaks. No other mechanism was searched, and one may be faster.", "no_result": "In 32 tries the learned potential OrbMol-v2 found no saddle point that joins these reactants and products. That doesn't show that there is none."}, "species": [{"species": "Y(NEt2)3", "name": "tris(diethylamido)yttrium", "formula": "C12H30N3Y", "spin": "singlet", "starts_relaxed": {"by the learned potential": 64, "by DFT, until clearly higher": 2}, "in_PBE0-D3(BJ)": {"bonds_to_the_centre": [{"ligand": "NEt2", "count": 3, "distances_Å": {"Y–N": 2.173}, "bond_order": 0.83, "relaxed_force_constant_N_per_m": 200, "ligand's_intrinsic_charge_e": -0.39}], "angles_degrees": {"N–Y–N": [114]}, "centre's_charge_e": {"intrinsic": 1.18, "Bader": 2.09}, "dipole_moment_D": 3.32, "highest_filled_level_eV": -5.07, "orbital_gap_eV": 4.34, "zero_point_energy_kJ_per_mol": 1079.8, "entropy_at_298_K_J_per_mol_K": 665, "strongest_harmonic_infrared_bands_[cm⁻¹,km/mol]": [[1198, 285], [1221, 253], [2920, 1116], [2967, 138], [3124, 171]], "atoms_Å": "Y 0.000 0.000 0.000; C 0.693 -0.751 2.752; C -0.566 0.071 2.994; N -1.183 0.474 1.760; C -2.424 1.158 1.987; C -3.060 1.639 0.698; H 0.462 -1.676 2.200; H 1.459 -0.178 2.210; H 1.155 -1.070 3.686; H -1.259 -0.532 3.608; H -0.297 0.940 3.623; H -2.271 2.027 2.652; H -3.141 0.509 2.521; H -4.013 2.134 0.892; H -2.411 2.356 0.187; H -3.238 0.808 0.011; C 1.026 3.254 0.933; C 2.134 2.564 0.164; N 1.776 1.231 -0.229; C 2.815 0.609 -1.003; C 2.482 -0.841 -1.326; H 0.751 2.687 1.826; H 0.128 3.355 0.318; H 1.329 4.256 1.245; H 2.385 3.176 -0.722; H 3.051 2.560 0.781; H 3.780 0.630 -0.465; H 2.997 1.144 -1.953; H 1.569 -0.927 -1.932; H 2.375 -1.438 -0.407; H 3.275 -1.320 -1.901; C -0.587 1.897 -2.927; C -1.383 0.608 -2.979; N -1.171 -0.209 -1.818; C -1.973 -1.402 -1.856; C -1.669 -2.321 -0.681; H -0.889 2.508 -2.071; H -0.742 2.490 -3.830; H 0.483 1.698 -2.827; H -1.118 0.059 -3.901; H -2.454 0.857 -3.088; H -1.803 -1.967 -2.790; H -3.055 -1.172 -1.846; H -2.264 -3.233 -0.716; H -1.894 -1.843 0.283; H -0.617 -2.648 -0.696"}}, {"species": "Y(NHEt)(NEt2)2", "name": "bis(diethylamido)(ethylamido)yttrium", "formula": "C10H26N3Y", "spin": "singlet", "starts_relaxed": {"by the learned potential": 60, "by DFT, until clearly higher": 2}, "in_PBE0-D3(BJ)": {"bonds_to_the_centre": [{"ligand": "NHEt", "count": 1, "distances_Å": {"Y–N": 2.157}, "bond_order": 0.94, "relaxed_force_constant_N_per_m": 216, "ligand's_intrinsic_charge_e": -0.42}, {"ligand": "NEt2", "count": 1, "distances_Å": {"Y–N": 2.171}, "bond_order": 0.79, "relaxed_force_constant_N_per_m": 205, "ligand's_intrinsic_charge_e": -0.41}, {"ligand": "NEt2", "count": 1, "distances_Å": {"Y–N": 2.191}, "bond_order": 0.85, "relaxed_force_constant_N_per_m": 199, "ligand's_intrinsic_charge_e": -0.42}], "angles_degrees": {"N–Y–N": [113, 121, 125]}, "centre's_charge_e": {"intrinsic": 1.24, "Bader": 2.1}, "dipole_moment_D": 0.56, "highest_filled_level_eV": -5.35, "orbital_gap_eV": 4.56, "zero_point_energy_kJ_per_mol": 932.8, "entropy_at_298_K_J_per_mol_K": 645, "strongest_harmonic_infrared_bands_[cm⁻¹,km/mol]": [[1207, 170], [2916, 227], [2929, 311], [2934, 340], [3107, 119]], "atoms_Å": "Y 0.000 0.000 0.000; C -1.181 -2.175 -3.467; C 0.016 -1.422 -2.907; N -0.342 -0.263 -2.114; H -1.773 -1.527 -4.119; H -1.833 -2.514 -2.659; H -0.871 -3.046 -4.051; H 0.597 -2.106 -2.275; H 0.682 -1.153 -3.740; H -0.824 0.407 -2.703; C -1.122 -2.777 1.207; C 0.369 -2.831 1.492; N 1.008 -1.684 0.929; C 2.422 -1.613 1.131; C 2.968 -0.354 0.473; H -1.576 -1.886 1.661; H -1.310 -2.760 0.127; H -1.656 -3.637 1.613; H 0.777 -3.772 1.082; H 0.523 -2.894 2.585; H 2.691 -1.598 2.204; H 2.946 -2.488 0.707; H 4.047 -0.256 0.586; H 2.536 0.553 0.923; H 2.765 -0.358 -0.607; C 0.120 0.759 3.328; C -0.590 1.894 2.616; N -0.708 1.696 1.192; C -1.392 2.819 0.601; C -1.561 2.681 -0.899; H 1.141 0.628 2.961; H -0.402 -0.192 3.192; H 0.178 0.955 4.400; H -1.587 2.024 3.070; H -0.052 2.834 2.830; H -0.851 3.759 0.810; H -2.389 2.952 1.055; H -2.076 3.547 -1.317; H -0.594 2.608 -1.410; H -2.155 1.798 -1.157"}}, {"species": "C2H4", "name": "ethylene", "formula": "C2H4", "smiles": "C=C", "spin": "singlet"}], "run_times": ["search over shapes, conformers and spins, with the learned potential OrbMol-v2, 3 runs (6 to 46 atoms): 14 to 1,178 s each on 4 vCPUs (AMD EPYC).", "PBE0-D3(BJ) relaxations and vibrations, in the DFT code, 2 runs (40 to 46 atoms): 730 to 798 s each on 16 vCPUs (AMD EPYC).", "single points in four functionals, with PBE0's charges and bond orders, in the DFT code, 2 runs (40 to 46 atoms): 329 to 512 s each on 16 vCPUs (AMD EPYC).", "PBE0-D3(BJ) relaxations and vibrations, in the DFT code (6 atoms): 10 s on 4 vCPUs (AMD EPYC).", "single points in four functionals, with PBE0's charges and bond orders, in the DFT code (6 atoms): 17 s on 4 vCPUs (AMD EPYC).", "PBE0 single points without and with spin–orbit coupling, in the DFT code, 2 runs (40 to 46 atoms): 53 to 60 s each on 16 vCPUs (AMD EPYC).", "CCSD(T) in a triple-zeta basis, and MP2 in a quadruple-zeta one, in the DFT code, 2 runs (40 to 46 atoms): 95 to 221 s each on one H200.", "PBE0 single points without and with spin–orbit coupling, in the DFT code (6 atoms): 3 s on 4 vCPUs (AMD EPYC).", "CCSD(T) in a triple-zeta basis, and MP2 in a quadruple-zeta one, in the DFT code (6 atoms): 5 s on 4 vCPUs (AMD EPYC).", "search for the saddle point, with the learned potential OrbMol-v2 (46 atoms): 3,109 s on 4 vCPUs (AMD EPYC)."]}